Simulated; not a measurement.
{"material": "amorphous CaO on Si", "family": "amorphous insulators on silicon, germanium and other cubic channels", "design": {"channel": "Si", "host": "Ca", "guest": null, "share": 0.2, "nitrogen": 0}, "what": "one periodic stack of amorphous CaO and Si(001), with two interfaces", "formula": "Ca62O78Si88", "method": "A stack is periodic, with two abrupt interfaces on Si(001), and has no native oxide, interlayer, hydrogen or fixed charge. The insulator has just enough extra anions to take the electrons of the faces' cut bonds. The insulator was melted and quenched between the faces by the learned potential PET-MAD, with every mass set to 25 u, under restraints that keep the channel whole, its back bonds free of anions, the anions apart and the film unpolarised. Then r²SCAN relaxed it for up to about eight steps at one k-point, with the channel's inner planes held, and lined up the two sides by the potentials at their atoms. The insulator's edges are medians over 6 cells of the glass alone, which PET-MAD quenched and r²SCAN relaxed. They are from PBE0 with 1/ε∞ of exact exchange, in one snapshot of PET-MAD's zero-point and 300 K vibrations. The channel's edges are HSE06's at r²SCAN's lattice, with the valence edge raised as spin–orbit coupling raises r²SCAN's. The code is our DFT code, but for the channel's lattice and spin–orbit shift and the glass's ε∞, which are VASP's.", "check_against_measurements": {"summary": "This method failed its check, against internal photoemission from one group on 12 channels and photoemission from seven groups on silicon. Between channels, a change in the insulator's conduction edge over the channel's valence edge was 0.68 eV off (root mean square), where 0.5 was allowed and predicting no change gives 0.70. A change of insulator was 0.69 eV off for electrons, against 0.64, and 0.87 for holes, against 0.92. Without silica, both were about twice as far off as predicting no change. Against internal photoemission, the conduction edges of insulators other than silica lay 0.5 eV too low on silicon, on average, and 0.5 eV too high on germanium. Barriers for holes were 0.7 eV too high on average, and Al₂O₃'s and HfO₂'s on silicon 0.9 to 2.3 eV too high. Nine of the alloy channels weren't compared, SiGe among them. The channel's gap, which the barrier for electrons subtracts, is unchecked, as are the density, the permittivity and the bonds.", "properties": {}}, "caveats": ["The potential feels no long-range field, and it sets where the ions near the interface end up, and so the interface's dipole. Melting eight pairs again in r²SCAN moved their mean barriers by up to 0.7 eV, and the standard errors leave that out.", "A stack has a gap if r²SCAN gives it over 0.3 eV at its one k-point. The others are averaged in, and the mean is unsound if they are the majority.", "By our own rule, a cell is partly crystallised if its cations' strongest Bragg peak is over half a perfect crystal's. Glassy ones have 0.15 to 0.4 of it, and some lie between.", "The hybrid's gaps of these glasses can miss those of real films by about 2 eV either way. Silica's is 9.9 eV against a measured 8.9 (Afanas'ev and Stesmans, 2000)."], "this_stack": {"electron_barrier_ev": 1.076, "hole_barrier_ev": 2.575, "r2scan_gap_at_one_k_point_ev": 0.711}, "mean_of_all_stacks": {"electron_barrier_ev": 1.074, "hole_barrier_ev": 2.576, "percent_with_a_gap": 90.0}, "partly_crystallised": false, "strongest_bragg_peak_of_the_cations": 0.336, "mean_atom_of_the_channel_faces": {"bonds_to_insulator_anions": 2.062, "bonds_to_insulator_cations": 0.0, "bonds_along_the_face": 0.0, "share_with_under_four_bonds": 0.0}, "largest_force_left_ev_angstrom": 0.146, "quench_ps": 13.8, "structure_from_learned_potential": {"lattice_angstrom": [[10.88, 0.0, 0.0], [0.0, 10.88, 0.0], [0.0, 0.0, 34.626]], "sites_fractional": [["Si", 0.9849, 0.976, 0.3943], ["Si", 0.2701, 0.2719, 0.3886], ["Si", 0.062, 0.5044, 0.4187], ["Si", 0.238, 0.7299, 0.3904], ["Si", 0.5366, 0.0247, 0.3963], ["Si", 0.7423, 0.2338, 0.3947], ["Si", 0.4745, 0.4752, 0.3922], ["Si", 0.7747, 0.7722, 0.3914], ["Si", 0.1153, 0.3884, 0.3581], ["Si", 0.3846, 0.1246, 0.3547], ["Si", 0.1213, 0.8685, 0.3533], ["Si", 0.3767, 0.6209, 0.3518], ["Si", 0.6267, 0.372, 0.3551], ["Si", 0.8825, 0.126, 0.355], ["Si", 0.6281, 0.8789, 0.3537], ["Si", 0.8803, 0.6233, 0.3544], ["Si", 0.0025, 0.2553, 0.3159], ["Si", 0.2515, 0.999, 0.3159], ["Si", 0.9963, 0.7468, 0.3135], ["Si", 0.245, 0.4993, 0.3146], ["Si", 0.5033, 0.2502, 0.314], ["Si", 0.7535, 0.0033, 0.3145], ["Si", 0.5022, 0.7519, 0.3145], ["Si", 0.7507, 0.5024, 0.3155], ["Si", 0.125, 0.125, 0.2749], ["Si", 0.375, 0.375, 0.2749], ["Si", 0.125, 0.625, 0.2749], ["Si", 0.375, 0.875, 0.2749], ["Si", 0.625, 0.125, 0.2749], ["Si", 0.875, 0.375, 0.2749], ["Si", 0.625, 0.625, 0.2749], ["Si", 0.875, 0.875, 0.2749], ["Si", 0.0, 0.0, 0.2357], ["Si", 0.25, 0.25, 0.2357], ["Si", 0.0, 0.5, 0.2357], ["Si", 0.25, 0.75, 0.2357], ["Si", 0.5, 0.0, 0.2357], ["Si", 0.75, 0.25, 0.2357], ["Si", 0.5, 0.5, 0.2357], ["Si", 0.75, 0.75, 0.2357], ["Si", 0.125, 0.375, 0.1964], ["Si", 0.375, 0.125, 0.1964], ["Si", 0.125, 0.875, 0.1964], ["Si", 0.375, 0.625, 0.1964], ["Si", 0.625, 0.375, 0.1964], ["Si", 0.875, 0.125, 0.1964], ["Si", 0.625, 0.875, 0.1964], ["Si", 0.875, 0.625, 0.1964], ["Si", 0.0, 0.25, 0.1571], ["Si", 0.25, 0.0, 0.1571], ["Si", 0.0, 0.75, 0.1571], ["Si", 0.25, 0.5, 0.1571], ["Si", 0.5, 0.25, 0.1571], ["Si", 0.75, 0.0, 0.1571], ["Si", 0.5, 0.75, 0.1571], ["Si", 0.75, 0.5, 0.1571], ["Si", 0.125, 0.125, 0.1178], ["Si", 0.375, 0.375, 0.1178], ["Si", 0.125, 0.625, 0.1178], ["Si", 0.375, 0.875, 0.1178], ["Si", 0.625, 0.125, 0.1178], ["Si", 0.875, 0.375, 0.1178], ["Si", 0.625, 0.625, 0.1178], ["Si", 0.875, 0.875, 0.1178], ["Si", 0.0009, 0.0013, 0.0767], ["Si", 0.2466, 0.2551, 0.0782], ["Si", 0.0036, 0.499, 0.0784], ["Si", 0.2511, 0.7504, 0.078], ["Si", 0.5016, 0.999, 0.0789], ["Si", 0.755, 0.2484, 0.0779], ["Si", 0.5, 0.5025, 0.077], ["Si", 0.7526, 0.7478, 0.0778], ["Si", 0.1289, 0.3816, 0.0363], ["Si", 0.3781, 0.1333, 0.0417], ["Si", 0.1309, 0.879, 0.0378], ["Si", 0.3735, 0.6267, 0.0364], ["Si", 0.6349, 0.3812, 0.0395], ["Si", 0.8851, 0.1312, 0.0354], ["Si", 0.6277, 0.8727, 0.0387], ["Si", 0.8862, 0.6282, 0.0389], ["Si", 0.9926, 0.2794, 0.9938], ["Si", 0.2754, 0.9961, 0.0017], ["Si", 0.0272, 0.7363, 0.9981], ["Si", 0.2322, 0.5245, 0.9946], ["Si", 0.5212, 0.2393, 0.0035], ["Si", 0.7329, 0.0216, 0.0011], ["Si", 0.478, 0.7733, 0.9982], ["Si", 0.7814, 0.4851, 0.0001], ["O", 0.722, 0.3173, 0.9008], ["Ca", 0.8357, 0.419, 0.6975], ["O", 0.159, 0.6216, 0.4137], ["Ca", 0.508, 0.5019, 0.4993], ["O", 0.1756, 0.5607, 0.6032], ["Ca", 0.7963, 0.8759, 0.8511], ["O", 0.4323, 0.701, 0.4953], ["Ca", 0.3052, 0.4046, 0.579], ["O", 0.9685, 0.5369, 0.8612], ["Ca", 0.345, 0.6211, 0.9055], ["O", 0.2798, 0.0576, 0.5013], ["Ca", 0.9685, 0.6875, 0.8046], ["Ca", 0.0102, 0.2336, 0.4446], ["O", 0.4982, 0.9704, 0.4387], ["Ca", 0.0565, 0.4129, 0.5263], ["Ca", 0.7413, 0.7636, 0.9523], ["Ca", 0.2717, 0.609, 0.7798], ["O", 0.4165, 0.9052, 0.8207], ["O", 0.0525, 0.2524, 0.9517], ["Ca", 0.1604, 0.9035, 0.7337], ["O", 0.2382, 0.299, 0.7138], ["O", 0.153, 0.8097, 0.6681], ["Ca", 0.6641, 0.6454, 0.6492], ["O", 0.0423, 0.0203, 0.4355], ["Ca", 0.3265, 0.8603, 0.5178], ["Ca", 0.923, 0.3586, 0.9066], ["O", 0.9682, 0.7948, 0.9596], ["Ca", 0.7398, 0.2894, 0.5081], ["Ca", 0.2305, 0.0878, 0.5766], ["O", 0.1448, 0.4308, 0.7854], ["O", 0.3253, 0.3248, 0.8716], ["O", 0.3967, 0.2034, 0.5703], ["Ca", 0.793, 0.9114, 0.5583], ["O", 0.9767, 0.6031, 0.5414], ["O", 0.7135, 0.7326, 0.4324], ["Ca", 0.9465, 0.1953, 0.5718], ["Ca", 0.0321, 0.0785, 0.8291], ["O", 0.7129, 0.4987, 0.5005], ["Ca", 0.9513, 0.7058, 0.4855], ["O", 0.9546, 0.9645, 0.7051], ["Ca", 0.5193, 0.728, 0.8286], ["O", 0.7234, 0.5498, 0.9626], ["Ca", 0.5135, 0.208, 0.6197], ["O", 0.8676, 0.8793, 0.5006], ["O", 0.6282, 0.4324, 0.7121], ["O", 0.7441, 0.7138, 0.8122], ["O", 0.3029, 0.8005, 0.426], ["Ca", 0.3267, 0.935, 0.6556], ["Ca", 0.7489, 0.5655, 0.8594], ["Ca", 0.1191, 0.7287, 0.5695], ["Ca", 0.2506, 0.2507, 0.7742], ["Ca", 0.991, 0.4696, 0.6162], ["Ca", 0.7585, 0.231, 0.842], ["O", 0.843, 0.3695, 0.5692], ["Ca", 0.2026, 0.2817, 0.649], ["O", 0.757, 0.9809, 0.957], ["Ca", 0.1563, 0.4362, 0.8498], ["O", 0.2857, 0.4746, 0.9538], ["Ca", 0.4683, 0.0192, 0.7691], ["O", 0.1993, 0.046, 0.8689], ["O", 0.685, 0.7471, 0.7067], ["O", 0.5121, 0.0525, 0.8951], ["Ca", 0.2667, 0.0044, 0.4382], ["O", 0.3962, 0.9114, 0.7182], ["O", 0.4841, 0.2793, 0.9596], ["O", 0.3816, 0.8902, 0.992], ["O", 0.2474, 0.0496, 0.9587], ["Ca", 0.419, 0.4091, 0.7013], ["Ca", 0.4667, 0.429, 0.8308], ["O", 0.2194, 0.2019, 0.4268], ["O", 0.9648, 0.2726, 0.8488], ["O", 0.5248, 0.5378, 0.4314], ["O", 0.7964, 0.7295, 0.8953], ["Ca", 0.1162, 0.4713, 0.7206], ["O", 0.8803, 0.3802, 0.9828], ["O", 0.3701, 0.3737, 0.4066], ["O", 0.5225, 0.0086, 0.634], ["Ca", 0.271, 0.6497, 0.6517], ["O", 0.6882, 0.066, 0.5235], ["Ca", 0.6899, 0.5844, 0.7616], ["O", 0.6508, 0.119, 0.409], ["Ca", 0.5811, 0.4463, 0.9288], ["O", 0.303, 0.8759, 0.5809], ["Ca", 0.4897, 0.1206, 0.5198], ["O", 0.1233, 0.0899, 0.7682], ["Ca", 0.7409, 0.5115, 0.4379], ["Ca", 0.7318, 0.9705, 0.4661], ["Ca", 0.9288, 0.3875, 0.7921], ["Ca", 0.0399, 0.9901, 0.5063], ["Ca", 0.783, 0.5668, 0.5567], ["Ca", 0.3106, 0.2919, 0.4803], ["Ca", 0.0411, 0.176, 0.7129], ["O", 0.1166, 0.4224, 0.4544], ["Ca", 0.3957, 0.9176, 0.9238], ["Ca", 0.8295, 0.046, 0.7538], ["O", 0.5177, 0.2955, 0.4926], ["O", 0.9758, 0.21, 0.5063], ["Ca", 0.1043, 0.9599, 0.9178], ["O", 0.2971, 0.5749, 0.712], ["O", 0.0039, 0.8533, 0.8544], ["O", 0.6915, 0.7438, 0.5875], ["O", 0.137, 0.7639, 0.7786], ["Ca", 0.8976, 0.7269, 0.7018], ["O", 0.5384, 0.5622, 0.8764], ["O", 0.6241, 0.1289, 0.9954], ["Ca", 0.6427, 0.1447, 0.9288], ["O", 0.2852, 0.459, 0.5161], ["Ca", 0.6025, 0.9403, 0.6894], ["O", 0.2847, 0.6053, 0.8443], ["O", 0.0186, 0.3553, 0.6717], ["O", 0.4844, 0.6075, 0.7785], ["O", 0.4649, 0.7312, 0.6516], ["O", 0.1243, 0.6271, 0.9836], ["Ca", 0.4621, 0.7138, 0.719], ["Ca", 0.2787, 0.263, 0.9333], ["O", 0.1236, 0.2942, 0.5815], ["O", 0.637, 0.074, 0.7359], ["Ca", 0.5039, 0.7501, 0.4385], ["Ca", 0.5057, 0.8338, 0.5979], ["O", 0.9123, 0.5619, 0.7459], ["O", 0.1424, 0.7844, 0.5047], ["O", 0.8683, 0.8852, 0.4062], ["O", 0.4534, 0.2276, 0.7921], ["Ca", 0.643, 0.2764, 0.7556], ["O", 0.5125, 0.7415, 0.9536], ["O", 0.8607, 0.5849, 0.6547], ["O", 0.1839, 0.0817, 0.6439], ["O", 0.9896, 0.9836, 0.5757], ["Ca", 0.2207, 0.8415, 0.84], ["Ca", 0.0023, 0.7031, 0.8997], ["Ca", 0.0316, 0.9496, 0.6437], ["O", 0.9385, 0.5623, 0.4363], ["Ca", 0.2479, 0.6211, 0.478], ["O", 0.7118, 0.405, 0.8069], ["O", 0.2335, 0.7973, 0.9067], ["O", 0.8203, 0.0523, 0.8184], ["Ca", 0.3832, 0.1193, 0.8515], ["O", 0.3961, 0.3644, 0.6397], ["O", 0.8012, 0.2942, 0.4336], ["O", 0.8689, 0.2559, 0.7434]]}, "structure_after_r2scan": {"lattice_angstrom": [[10.88, 0.0, 0.0], [0.0, 10.88, 0.0], [0.0, 0.0, 34.626]], "sites_fractional": [["Si", 0.9798, 0.9681, 0.3941], ["Si", 0.268, 0.2609, 0.3872], ["Si", 0.059, 0.4917, 0.4182], ["Si", 0.2314, 0.7219, 0.3905], ["Si", 0.532, 0.0177, 0.3943], ["Si", 0.7367, 0.2272, 0.3939], ["Si", 0.4704, 0.4682, 0.3923], ["Si", 0.7724, 0.763, 0.3899], ["Si", 0.1154, 0.3798, 0.3582], ["Si", 0.3841, 0.119, 0.353], ["Si", 0.1184, 0.8632, 0.3532], ["Si", 0.3735, 0.6162, 0.3521], ["Si", 0.6259, 0.3704, 0.3547], ["Si", 0.8797, 0.1211, 0.3549], ["Si", 0.6273, 0.8729, 0.3531], ["Si", 0.8867, 0.6125, 0.3556], ["Si", 0.9999, 0.2519, 0.3158], ["Si", 0.2485, 0.9951, 0.3155], ["Si", 0.9911, 0.7427, 0.3134], ["Si", 0.2419, 0.4955, 0.3145], ["Si", 0.5024, 0.2492, 0.3136], ["Si", 0.7509, 0.0005, 0.314], ["Si", 0.4988, 0.7483, 0.3144], ["Si", 0.751, 0.5037, 0.3154], ["Si", 0.125, 0.125, 0.2749], ["Si", 0.375, 0.375, 0.2749], ["Si", 0.125, 0.625, 0.2749], ["Si", 0.375, 0.875, 0.2749], ["Si", 0.625, 0.125, 0.2749], ["Si", 0.875, 0.375, 0.2749], ["Si", 0.625, 0.625, 0.2749], ["Si", 0.875, 0.875, 0.2749], ["Si", 0.0, 0.0, 0.2357], ["Si", 0.25, 0.25, 0.2357], ["Si", 0.0, 0.5, 0.2357], ["Si", 0.25, 0.75, 0.2357], ["Si", 0.5, 0.0, 0.2357], ["Si", 0.75, 0.25, 0.2357], ["Si", 0.5, 0.5, 0.2357], ["Si", 0.75, 0.75, 0.2357], ["Si", 0.125, 0.375, 0.1964], ["Si", 0.375, 0.125, 0.1964], ["Si", 0.125, 0.875, 0.1964], ["Si", 0.375, 0.625, 0.1964], ["Si", 0.625, 0.375, 0.1964], ["Si", 0.875, 0.125, 0.1964], ["Si", 0.625, 0.875, 0.1964], ["Si", 0.875, 0.625, 0.1964], ["Si", 0.0, 0.25, 0.1571], ["Si", 0.25, 0.0, 0.1571], ["Si", 0.0, 0.75, 0.1571], ["Si", 0.25, 0.5, 0.1571], ["Si", 0.5, 0.25, 0.1571], ["Si", 0.75, 0.0, 0.1571], ["Si", 0.5, 0.75, 0.1571], ["Si", 0.75, 0.5, 0.1571], ["Si", 0.125, 0.125, 0.1178], ["Si", 0.375, 0.375, 0.1178], ["Si", 0.125, 0.625, 0.1178], ["Si", 0.375, 0.875, 0.1178], ["Si", 0.625, 0.125, 0.1178], ["Si", 0.875, 0.375, 0.1178], ["Si", 0.625, 0.625, 0.1178], ["Si", 0.875, 0.875, 0.1178], ["Si", 0.0012, 0.0001, 0.0769], ["Si", 0.247, 0.2532, 0.0785], ["Si", 0.0027, 0.4992, 0.0787], ["Si", 0.2508, 0.7498, 0.0779], ["Si", 0.5012, 0.9981, 0.0791], ["Si", 0.755, 0.2469, 0.0781], ["Si", 0.5002, 0.5015, 0.0776], ["Si", 0.753, 0.7469, 0.0782], ["Si", 0.1267, 0.3782, 0.0375], ["Si", 0.3738, 0.1281, 0.0416], ["Si", 0.1275, 0.8752, 0.0375], ["Si", 0.3734, 0.6239, 0.0372], ["Si", 0.6319, 0.3781, 0.0403], ["Si", 0.8831, 0.1275, 0.0357], ["Si", 0.6268, 0.8704, 0.0396], ["Si", 0.8834, 0.6259, 0.039], ["Si", 0.9891, 0.2768, 0.9955], ["Si", 0.2733, 0.9884, 0.0011], ["Si", 0.0251, 0.7307, 0.9977], ["Si", 0.2307, 0.5198, 0.9967], ["Si", 0.5194, 0.2338, 0.0049], ["Si", 0.7312, 0.0174, 0.0016], ["Si", 0.4787, 0.7702, 0.9997], ["Si", 0.7781, 0.4812, 0.0011], ["O", 0.7101, 0.3096, 0.9013], ["Ca", 0.8162, 0.3945, 0.6955], ["O", 0.1498, 0.6138, 0.413], ["Ca", 0.5035, 0.4987, 0.5006], ["O", 0.1641, 0.5385, 0.6035], ["Ca", 0.7809, 0.8506, 0.8487], ["O", 0.425, 0.6938, 0.4956], ["Ca", 0.2932, 0.3861, 0.5782], ["O", 0.9555, 0.5123, 0.8639], ["Ca", 0.3236, 0.594, 0.9033], ["O", 0.2656, 0.0388, 0.5018], ["Ca", 0.9546, 0.6582, 0.8041], ["Ca", 0.0036, 0.2246, 0.4437], ["O", 0.4904, 0.9619, 0.4364], ["Ca", 0.0529, 0.3976, 0.5246], ["Ca", 0.7366, 0.7569, 0.9524], ["Ca", 0.254, 0.579, 0.7792], ["O", 0.4052, 0.8777, 0.8231], ["O", 0.0484, 0.2464, 0.9535], ["Ca", 0.1398, 0.8749, 0.7324], ["O", 0.2197, 0.2731, 0.7119], ["O", 0.1418, 0.7906, 0.6671], ["Ca", 0.6437, 0.6263, 0.6483], ["O", 0.0346, 0.0126, 0.4357], ["Ca", 0.3113, 0.8454, 0.5189], ["Ca", 0.9133, 0.3392, 0.907], ["O", 0.9669, 0.7855, 0.9583], ["Ca", 0.7293, 0.2794, 0.5069], ["Ca", 0.2124, 0.07, 0.5762], ["O", 0.1248, 0.3995, 0.784], ["O", 0.305, 0.3016, 0.875], ["O", 0.3808, 0.1831, 0.5717], ["Ca", 0.7758, 0.8976, 0.5567], ["O", 0.9639, 0.5802, 0.5441], ["O", 0.7079, 0.7212, 0.4306], ["Ca", 0.9306, 0.1811, 0.57], ["Ca", 0.012, 0.0524, 0.828], ["O", 0.7091, 0.4924, 0.5003], ["Ca", 0.9332, 0.6842, 0.4878], ["O", 0.9287, 0.9289, 0.7026], ["Ca", 0.5084, 0.7013, 0.828], ["O", 0.7177, 0.5445, 0.9638], ["Ca", 0.4998, 0.1906, 0.6202], ["O", 0.8536, 0.863, 0.4998], ["O", 0.6101, 0.4025, 0.7127], ["O", 0.7293, 0.6839, 0.8119], ["O", 0.2942, 0.7887, 0.4275], ["Ca", 0.3086, 0.9196, 0.6563], ["Ca", 0.7346, 0.5382, 0.8603], ["Ca", 0.1089, 0.7057, 0.57], ["Ca", 0.2284, 0.2188, 0.7716], ["Ca", 0.9744, 0.451, 0.6146], ["Ca", 0.742, 0.2099, 0.8437], ["O", 0.816, 0.3494, 0.5713], ["Ca", 0.1862, 0.264, 0.6471], ["O", 0.7524, 0.9756, 0.9573], ["Ca", 0.1328, 0.3993, 0.8489], ["O", 0.2846, 0.4652, 0.9565], ["Ca", 0.4532, 0.9926, 0.7713], ["O", 0.1799, 0.0202, 0.8652], ["O", 0.6629, 0.7193, 0.7072], ["O", 0.4982, 0.0425, 0.8963], ["Ca", 0.26, 0.9939, 0.4383], ["O", 0.3772, 0.89, 0.7195], ["O", 0.4788, 0.2716, 0.9611], ["O", 0.3808, 0.8846, 0.9916], ["O", 0.2415, 0.0367, 0.9577], ["Ca", 0.4013, 0.3849, 0.7015], ["Ca", 0.4362, 0.4092, 0.8336], ["O", 0.2167, 0.1902, 0.4253], ["O", 0.9497, 0.2483, 0.8488], ["O", 0.5162, 0.5292, 0.4326], ["O", 0.7807, 0.7104, 0.8949], ["Ca", 0.0976, 0.4456, 0.7192], ["O", 0.8777, 0.3774, 0.9839], ["O", 0.3673, 0.3639, 0.4062], ["O", 0.5069, 0.9931, 0.636], ["Ca", 0.2579, 0.6291, 0.6518], ["O", 0.6719, 0.0514, 0.5217], ["Ca", 0.6717, 0.554, 0.7614], ["O", 0.644, 0.1132, 0.4082], ["Ca", 0.5714, 0.4413, 0.9318], ["O", 0.287, 0.8609, 0.582], ["Ca", 0.4737, 0.1131, 0.5194], ["O", 0.0942, 0.0616, 0.7654], ["Ca", 0.7351, 0.5019, 0.437], ["Ca", 0.7227, 0.9604, 0.4645], ["Ca", 0.9101, 0.3558, 0.7888], ["Ca", 0.0271, 0.972, 0.5051], ["Ca", 0.7688, 0.5495, 0.5587], ["Ca", 0.3093, 0.2988, 0.4747], ["Ca", 0.0245, 0.1498, 0.7083], ["O", 0.1219, 0.4118, 0.4539], ["Ca", 0.3949, 0.8935, 0.9226], ["Ca", 0.8178, 0.0226, 0.7529], ["O", 0.5094, 0.291, 0.4942], ["O", 0.9601, 0.2023, 0.5053], ["Ca", 0.1011, 0.9396, 0.918], ["O", 0.2793, 0.5504, 0.7116], ["O", 0.9873, 0.8259, 0.8514], ["O", 0.6746, 0.7295, 0.5873], ["O", 0.1234, 0.7365, 0.7784], ["Ca", 0.8726, 0.7031, 0.7016], ["O", 0.5212, 0.542, 0.8769], ["O", 0.6237, 0.1258, 0.9964], ["Ca", 0.6288, 0.1361, 0.9296], ["O", 0.2793, 0.4521, 0.5163], ["Ca", 0.5841, 0.9166, 0.6909], ["O", 0.2699, 0.56, 0.843], ["O", 0.0012, 0.3343, 0.6696], ["O", 0.4668, 0.5832, 0.7781], ["O", 0.4487, 0.7163, 0.6517], ["O", 0.1238, 0.6219, 0.9845], ["Ca", 0.4431, 0.6918, 0.7194], ["Ca", 0.271, 0.253, 0.9375], ["O", 0.1091, 0.2775, 0.5799], ["O", 0.6214, 0.0459, 0.7381], ["Ca", 0.4975, 0.7422, 0.4383], ["Ca", 0.4902, 0.8222, 0.5987], ["O", 0.894, 0.5338, 0.7447], ["O", 0.1272, 0.7653, 0.5058], ["O", 0.864, 0.8766, 0.4059], ["O", 0.4281, 0.2006, 0.7931], ["Ca", 0.6256, 0.2485, 0.7562], ["O", 0.517, 0.7363, 0.9556], ["O", 0.8397, 0.5639, 0.653], ["O", 0.1584, 0.0633, 0.6452], ["O", 0.9722, 0.9709, 0.5744], ["Ca", 0.2057, 0.8226, 0.8386], ["Ca", 0.9849, 0.6842, 0.8987], ["Ca", 0.0132, 0.9236, 0.642], ["O", 0.9354, 0.5402, 0.4388], ["Ca", 0.2398, 0.6125, 0.4767], ["O", 0.7015, 0.3768, 0.8061], ["O", 0.228, 0.7774, 0.9048], ["O", 0.8015, 0.0315, 0.8179], ["Ca", 0.3639, 0.1031, 0.8532], ["O", 0.382, 0.3475, 0.6392], ["O", 0.7938, 0.2844, 0.4336], ["O", 0.8517, 0.2298, 0.7399]]}, "definitions": "The barrier for holes is the channel's valence edge less the insulator's, and that for electrons is the insulator's conduction edge less the channel's. By our own rule, the glass's valence edge passes over one filled level for every 20 anions, which in oxides usually puts it 0.2 to 0.7 eV under the highest, and with nitrogen can put it further. Its conduction edge passes over up to as many empty levels that are spread over fewer than ten atoms.", "run_times": ["r²SCAN and HSE06 on the channel's crystal in our DFT code (8 atoms): 26 s on 16 vCPUs (Intel Xeon).", "melt, quench and vibrations of the glass with PET-MAD, 6 runs (112 atoms): 1,870 to 2,284 s each on 4 vCPUs (AMD EPYC).", "r²SCAN relaxation of the glass in our DFT code, 6 runs (112 atoms): 133 to 741 s each on 16 vCPUs (AMD EPYC).", "levels of the glass in our DFT code, once with HSE06 and twice with dielectric-dependent PBE0, 6 runs (112 atoms): 326 to 710 s each on 16 vCPUs (AMD EPYC, Intel Xeon).", "melt and quench of the insulator on the channel with PET-MAD, 10 runs (228 atoms): 492 to 1,192 s each on 16 vCPUs (AMD EPYC, Intel Xeon).", "r²SCAN relaxation of the stack in our DFT code, 10 runs (228 atoms): 151 to 983 s each on 16 vCPUs (AMD EPYC, Intel Xeon)."]}